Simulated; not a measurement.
{"formula": "BaSn5", "space_group": "P6/mmm", "property": "relaxed structure and ground state", "method": {"name": "r²SCAN0", "program": "dft", "in_general": "The crystal is relaxed with density functional theory in a plane-wave PAW code, using r²SCAN0, a hybrid of r²SCAN with a quarter of exact exchange, with spin. DFT starts from a learned potential's guess (PET-MAD or PET-OMat) where that lies near the starting structure, and from the starting structure too where the guess goes far. A few collinear magnetic orders are tried wherever a moment survives, and the relaxation keeps the starting symmetry unless such an order lowers it. All this is at 0 K, for perfectly ordered crystals, without zero-point energy, spin–orbit coupling, a Hubbard U or long-range dispersion forces. Here r²SCAN relaxes each crystal first and searches its magnetic orders. r²SCAN0 then relaxes it again on a coarser k-mesh, and its energy is corrected to the usual mesh by the change that r²SCAN shows between the two. In HSE06, where we tested it, that leaves an error of about 2 meV per atom in an insulator, and up to 20 in a metal. Where both functionals give a crystal no moments and a gap of over 0.15 eV, and r²SCAN shows that the coarser mesh displaces its structure, that is corrected in the same way."}, "notes": ["r²SCAN0 began from r²SCAN's result, and ran on a coarser k-mesh. Its energy is corrected to the usual mesh by the change that r²SCAN shows between the two, which in a metal leaves it uncertain by 5 to 20 meV per atom."], "values": {"volume_Å3_per_atom": 29.62, "density_g_per_cm3": 6.83, "formation_energy_eV_per_atom": -0.22, "band_gap_eV": 0.0, "magnetic_order": "none"}, "structure": {"cell": {"a": 5.319, "c": 7.252}, "sites": [["Ba", "1a", 0, 0, 0], ["Sn", "1b", 0, 0, 0.5], ["Sn", "4h", "1/3", "2/3", 0.295]], "relaxed_in": "r²SCAN0", "starting_structure": "a calculated one from the Materials Project", "before_relaxation": {"space_group": "P6/mmm", "cell": {"a": 5.387, "c": 7.313}, "sites": [["Ba", "1a", 0, 0, 0], ["Sn", "1b", 0, 0, 0.5], ["Sn", "4h", "1/3", "2/3", 0.296]]}}, "notes_on_the_results": {"notes": ["Relaxed BaSn₅: space group P6/mmm, 6 atoms in the primitive cell, 29.62 Å³ per atom, 6.83 g/cm³", "Neighbours: Ba has 14 Sn (2 at 3.63 and 12 at 3.74 Å). Sn1 has 12 Sn at 3.41 Å and 2 Ba at 3.63 Å. Sn2 has 7 Sn (1 at 2.97, 3 at 3.07 and 3 at 3.41 Å) and 3 Ba at 3.74 Å.", "Formation energy: −0.220 eV per atom, from bcc Ba (space group Im-3m) and grey Sn (space group Fd-3m).", "Magnetism: no moments.", "r²SCAN had relaxed the crystal to 30.39 Å³ per atom.", "Band gap (r²SCAN0): none, so it is a metal."]}, "run_times": {"this_calculation": ["r²SCAN single point, 6 runs (6 atoms): from 6 s (245 k-points, light settings) to 11 s (700 k-points) on 4 vCPUs, summing to 50 s.", "r²SCAN relaxation (6 atoms, 245 k-points, 5 steps): 9 s on 4 vCPUs (AMD EPYC).", "r²SCAN relaxation (6 atoms, 567 k-points, 5 steps): 6 s on 16 vCPUs (AMD EPYC).", "r²SCAN0 relaxation (6 atoms, 100 k-points, 5 steps): 2.1 min on 16 vCPUs (AMD EPYC).", "Together these used 39 vCPU-minutes."]}}